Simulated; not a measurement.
{"formula": "Sr2PtGa3Al4", "space_group": "P-4m2", "property": "electric field gradients and quadrupole couplings", "method": {"name": "r²SCAN", "program": "dft", "known_error": "These runs use's own PAW data, which differ from the ground state's."}, "notes": ["The gradients are for atoms at rest. Vzz is the tensor's principal value of largest size. A coupling is the size of eQVzz/h, for the isotope's tabulated quadrupole moment Q (Stone, IAEA, INDC(NDS)-0833, 2021). A site's number counts its element's sites in the structure's order.", "Spin–orbit coupling is left out, which can move the gradients at and beside Pt. In our tests it moved some heavy elements' by next to nothing, and Bi's in Bi₂Se₃ by over half.", "We haven't compared a gradient at Pt with measurement, so the known error doesn't cover it."], "structure": {"cell": {"a": 4.332, "c": 10.99}, "sites": [["Sr", "2g", 0, 0.5, 0.2439], ["Pt", "1a", 0, 0, 0], ["Ga", "1b", 0.5, 0.5, 0], ["Ga", "2g", 0, 0.5, 0.6399], ["Al", "1c", 0.5, 0.5, 0.5], ["Al", "1d", 0, 0, 0.5], ["Al", "2g", 0, 0.5, 0.8786]], "relaxed_in": "r²SCAN", "starting_structure": "a calculated one from the Alexandria database"}, "values": {"sites": {"Sr": {"Vzz_1e21_V_per_m2": -1.92, "asymmetry": 0.03, "isotope": "87Sr", "quadrupole_coupling_size_MHz": 14.1, "highest_NQR_line_MHz": 2.36}, "Pt": {"Vzz_1e21_V_per_m2": -12.9, "asymmetry": 0.0, "Vzz_axis": "along c"}, "Ga1": {"Vzz_1e21_V_per_m2": -7.3, "asymmetry": 0.0, "isotope": "69Ga", "quadrupole_coupling_size_MHz": 30.2, "highest_NQR_line_MHz": 15.1}, "Ga2": {"Vzz_1e21_V_per_m2": -2.22, "asymmetry": 0.11, "isotope": "69Ga", "quadrupole_coupling_size_MHz": 9.18, "highest_NQR_line_MHz": 4.6}, "Al1": {"Vzz_1e21_V_per_m2": -1.43, "asymmetry": 0.0, "isotope": "27Al", "quadrupole_coupling_size_MHz": 5.07, "highest_NQR_line_MHz": 1.52}, "Al2": {"Vzz_1e21_V_per_m2": -1.46, "asymmetry": 0.0, "isotope": "27Al", "quadrupole_coupling_size_MHz": 5.19, "highest_NQR_line_MHz": 1.56}, "Al3": {"Vzz_1e21_V_per_m2": -1.34, "asymmetry": 0.11, "isotope": "27Al", "quadrupole_coupling_size_MHz": 4.75, "highest_NQR_line_MHz": 1.42}}}, "ground_state": {"method": "r²SCAN", "program": "dft", "energy_above_hull_meV_per_atom": 95, "magnetic_order": "none"}, "notes_on_the_results": {"notes": ["By Löwdin's projections in the DFT code, Pt's d orbitals hold 9.06 electrons, and dxy + dx²−y² − (dxz + dyz)/2 − dz² is 0.00, with z along the axis of Vzz. These counts move charge from anions to cations, so they compare only between sites with like neighbours, and to about 0.03 electron. A positive imbalance makes Vzz more positive, but uneven p orbitals, which aren't counted, often outweigh it.", "The gradient at Pt is what is left of large parts that cancel.", "At Sr, Ga1, Ga2, Al1, Al2 and Al3, a coarser mesh of k-points may change the gradient by up to a quarter, or by 0.04 × 10²¹ V/m² where it is small."]}, "run_times": {"this_property": ["r²SCAN single point with electric field gradients (10 atoms, 1,960 k-points): 51 s on 4 vCPUs (Intel Xeon).", "r²SCAN single point with electric field gradients on a coarser k-mesh as a check (10 atoms, 968 k-points): 35 s on 4 vCPUs (Intel Xeon).", "r²SCAN single point (10 atoms, 432 k-points): 35 s on 4 vCPUs (Intel Xeon).", "Together these used 8.1 vCPU-minutes."]}}